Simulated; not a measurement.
{"formula": "Hf4PtZn3", "space_group": "Pmm2", "property": "electric field gradients and quadrupole couplings", "method": {"name": "r²SCAN", "program": "dft", "known_error": "These runs use's own PAW data, which differ from the ground state's."}, "notes": ["The gradients are for atoms at rest. Vzz is the tensor's principal value of largest size. A coupling is the size of eQVzz/h, for the isotope's tabulated quadrupole moment Q (Stone, IAEA, INDC(NDS)-0833, 2021). A site's number counts its element's sites in the structure's order.", "Spin–orbit coupling is left out, which can move the gradients at and beside Hf and Pt. In our tests it moved some heavy elements' by next to nothing, and Bi's in Bi₂Se₃ by over half.", "We haven't compared a gradient at Pt with measurement, so the known error doesn't cover it."], "caution": "Some of these results are doubtful; see the notes after them.", "values": {"sites": {"Hf1": {"Vzz_1e21_V_per_m2": 12.9, "asymmetry": 0.76, "isotope": "177Hf", "quadrupole_coupling_size_MHz": 1049, "highest_NQR_line_MHz": 211}, "Hf2": {"Vzz_1e21_V_per_m2": -14.4, "asymmetry": 0.84, "isotope": "177Hf", "quadrupole_coupling_size_MHz": 1177, "highest_NQR_line_MHz": 233}, "Hf3": {"Vzz_1e21_V_per_m2": -13.6, "asymmetry": 0.85, "isotope": "177Hf", "quadrupole_coupling_size_MHz": 1104, "highest_NQR_line_MHz": 218}, "Hf4": {"Vzz_1e21_V_per_m2": 11.4, "asymmetry": 0.5, "isotope": "177Hf", "quadrupole_coupling_size_MHz": 926, "highest_NQR_line_MHz": 193}, "Pt": {"Vzz_1e21_V_per_m2": 29.7, "asymmetry": 0.01, "Vzz_axis": "along a"}, "Zn1": {"Vzz_1e21_V_per_m2": 7.35, "asymmetry": 0.01, "isotope": "67Zn", "quadrupole_coupling_size_MHz": 21.7, "highest_NQR_line_MHz": 6.51}, "Zn2": {"Vzz_1e21_V_per_m2": 5.83, "asymmetry": 0.12, "isotope": "67Zn", "quadrupole_coupling_size_MHz": 17.2, "highest_NQR_line_MHz": 5.15}, "Zn3": {"Vzz_1e21_V_per_m2": 5.04, "asymmetry": 0.04, "isotope": "67Zn", "quadrupole_coupling_size_MHz": 14.9, "highest_NQR_line_MHz": 4.46}}}, "structure": {"cell": {"a": 3.344, "b": 4.176, "c": 10.451}, "sites": [["Hf", "1a", 0, 0, 0], ["Hf", "1b", 0, 0.5, 0.3168], ["Hf", "1c", 0.5, 0, 0.5042], ["Hf", "1d", 0.5, 0.5, 0.8087], ["Pt", "1a", 0, 0, 0.7367], ["Zn", "1b", 0, 0.5, 0.5805], ["Zn", "1c", 0.5, 0, 0.2286], ["Zn", "1d", 0.5, 0.5, 0.0833]], "relaxed_in": "r²SCAN", "starting_structure": "a calculated one from the Alexandria database"}, "ground_state": {"method": "r²SCAN", "program": "dft", "energy_above_hull_meV_per_atom": 47, "magnetic_order": "none"}, "notes_on_the_results": {"notes": ["By Löwdin's projections in the DFT code, Pt's d orbitals hold 8.89 electrons, and dxy + dx²−y² − (dxz + dyz)/2 − dz² is −0.09, with z along the axis of Vzz. These counts move charge from anions to cations, so they compare only between sites with like neighbours, and to about 0.03 electron. A positive imbalance makes Vzz more positive, but uneven p orbitals, which aren't counted, often outweigh it.", "The gradient at Pt is what is left of large parts that cancel.", "At Hf1, Hf2, Hf3, Hf4, Zn1, Zn2 and Zn3, a coarser mesh of k-points may change the gradient by up to a quarter, or by 0.04 × 10²¹ V/m² where it is small.", "Where the asymmetry is near 1, Vzz's sign and axis say little."]}, "run_times": {"this_property": ["r²SCAN single point with electric field gradients (8 atoms, 2,700 k-points): 70 s on 16 vCPUs (Intel Xeon).", "r²SCAN single point with electric field gradients on a coarser k-mesh as a check (8 atoms, 1,232 k-points): 82 s on 4 vCPUs (Intel Xeon).", "r²SCAN single point (8 atoms, 594 k-points): 80 s on 4 vCPUs (AMD EPYC).", "Together these used 29 vCPU-minutes."]}}